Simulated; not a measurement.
{"formula": "BaIrPtGa2", "space_group": "P4/nmm", "property": "relaxed structure and formation energy", "method": {"name": "r²SCAN", "program": "our DFT code", "known_error": "On alloys and other crystals with few anions or none in our tests, it missed measured formation enthalpies by 0.05 eV per atom and volumes by 1.5% on average. Its competing phases and elements may have used any of our builds. Put on one zero, their energies agreed within 0.13 meV per atom in nine of ten, but about one magnetic run in fifty ended in another state."}, "notes": ["A learned potential took the relaxation's first steps, and DFT finished it. No distortion of lower symmetry was looked for, except any that an order of spins or orbitals brings, so the crystal may be unstable against one.", "The values with spin–orbit coupling rest on a further run, with no atom moved. All the others leave it out. In our tests on six compounds, our DFT code and VASP differed by 0.01 eV per atom on average in the coupling's effect on the formation energy.", "The hull is built from a list of measured and predicted phases of these elements, in the same method. Most of those were relaxed by a learned potential and then loosely by DFT, which in a few left the potential's cell as it was.", "In our tests the cohesive energies of 22 transition metals missed by 0.4 eV per atom on average, and a compound carries its elements' errors in proportion.", "The states at the Fermi level are averaged over about 0.1 eV.", "A label such as Ga1 counts that element's sites, in the structure's order.", "The formation energy is relative to bcc Ba, fcc Ir, fcc Pt and α-Ga.", "Our list of phases has no other structure of this formula, so none was compared."], "structure": {"origin_choice": 2, "cell": {"a": 4.416, "c": 10.543}, "sites": [["Ba", "2c", 0.25, 0.25, 0.2403], ["Ir", "2a", 0.75, 0.25, 0], ["Pt", "2c", 0.25, 0.25, 0.6255], ["Ga", "2b", 0.75, 0.25, 0.5], ["Ga", "2c", 0.25, 0.25, 0.8865]], "relaxed_in": "r²SCAN", "before_relaxation": {"source": "a calculated one from the Open Quantum Materials Database", "space_group": "P4/nmm", "origin_choice": 2, "cell": {"a": 4.453, "c": 10.629}, "sites": [["Ba", "2c", 0.25, 0.25, 0.2396], ["Ir", "2a", 0.75, 0.25, 0], ["Pt", "2c", 0.25, 0.25, 0.6269], ["Ga", "2b", 0.75, 0.25, 0.5], ["Ga", "2c", 0.25, 0.25, 0.8846]]}}, "values": {"formation_energy_eV_per_atom": -0.73, "energy_above_hull_meV_per_atom": 54, "cohesive_energy_eV_per_atom": 4.83, "band_gap_eV": 0.0, "states_at_fermi_level_per_eV_per_atom": 0.44, "unenhanced_sommerfeld_coefficient_mJ_per_K2_per_mol_of_atoms": 1.05, "density_g_per_cm3": 10.73, "volume_Å3_per_atom": 20.56, "magnetic_order": "none", "formation_energy_with_spin_orbit_eV_per_atom": -0.706, "band_gap_with_spin_orbit_eV": 0.0, "states_at_fermi_level_with_spin_orbit_per_eV_per_atom": 0.44, "dimensions_of_bonding": 3, "is_polar": false, "nearest_neighbours_Å": {"Ir–Ga": 2.51, "Pt–Ga": 2.57, "Ba–Ir": 3.36}, "neighbours": {"Ba": "4 Ir at 3.36 Å, 8 Ga (4 at 3.40 and 4 at 3.52 Å) and 4 Pt at 3.43 Å", "Ir": "4 Ga at 2.51 Å, 4 Ir at 3.12 Å and 4 Ba at 3.36 Å", "Pt": "5 Ga (4 at 2.57 and 1 at 2.75 Å) and 4 Ba at 3.43 Å", "Ga1": "4 Pt at 2.57 Å, 4 Ga at 3.12 Å and 4 Ba at 3.52 Å", "Ga2": "4 Ir at 2.51 Å, 1 Pt at 2.75 Å and 4 Ba at 3.40 Å"}, "lowest_mixture_of_other_formulas": [{"formula": "BaIr2Ga2", "space_group": "Fddd", "share_of_atoms": 0.5, "formation_energy_eV_per_atom": -0.648, "structure_is_from": "OQMD"}, {"formula": "BaPt2Ga2", "space_group": "P2_1/c", "share_of_atoms": 0.5, "formation_energy_eV_per_atom": -0.92, "structure_is_from": "the Materials Project"}], "energy_above_that_mixture_meV_per_atom": 54}, "notes_on_the_results": {"notes": ["No lower state came from starting with parallel spins."]}, "run_times": {"relaxation_and_ground_state": ["The learned potential PET-MAD, first guess at the structure, which DFT may not use (10 atoms): 14 s on 4 vCPUs (AMD EPYC).", "Our DFT code, r²SCAN single point, 5 runs (10 atoms): from 11 s (192 k-points, light settings) to 32 s (192 k-points, spin-polarised, light settings) on 4 vCPUs, summing to 1.7 min.", "Our DFT code, r²SCAN relaxation (10 atoms, 196 k-points, 5 steps): 7 s on 16 vCPUs (AMD EPYC).", "Our DFT code, r²SCAN single point with band energies (10 atoms, 256 k-points, bands at 121 k-points): 14 s on 16 vCPUs (AMD EPYC).", "Our DFT code, r²SCAN single point with density of states (10 atoms, 147 k-points, 1,176-point k-mesh for the density of states): 7 s on 16 vCPUs (AMD EPYC).", "Our DFT code, r²SCAN+SOC single point with density of states (10 atoms, 147 k-points, 1,176-point k-mesh for the density of states): 26 s on 16 vCPUs (AMD EPYC).", "Together these used 22 vCPU-minutes."]}}